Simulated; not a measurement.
{"formula": "Sc3Hf5As8", "space_group": "R-3m", "property": "Bader charges", "method": {"name": "r²SCAN, with Bader's analysis of the density", "program": "our DFT code", "known_error": "In our tests on over 100 crystals, our DFT code's and VASP's mean charges of an element differed by 0.01 e in the median, and by about 0.3 e at most, in perchlorates, where our DFT code's match a calculation with all the electrons."}, "notes": ["A Bader charge is not an oxidation state: in a salt it's usually smaller, and in an alloy it also counts how the atoms share the space.", "Our own script averages the atoms' charges, and gives any maximum of the density on a bond between two like atoms of a non-metal or metalloid to those atoms.", "Electrons between the atoms, as in an electride, count as an atom's unless the density has a maximum there.", "The values leave out spin–orbit coupling."], "values": {"mean_charges_e": {"Sc": 1.62, "Hf": 1.77, "As": -1.71}, "mean_basin_volumes_Å3": {"Sc": 11.0, "Hf": 14.2, "As": 26.8}}, "structure": {"cell": {"a": 7.657, "c": 18.813}, "sites": [["Sc", "9d", 0.5, 0, 0.5], ["Hf", "3a", 0, 0, 0], ["Hf", "3b", 0, 0, 0.5], ["Hf", "9e", 0.5, 0, 0], ["As", "6c", 0, 0, 0.2505], ["As", "18h", 0.1664, 0.8336, 0.5836]], "relaxed_in": "r²SCAN", "starting_structure": "a calculated one from the Alexandria database"}, "ground_state": {"method": "r²SCAN", "program": "our DFT code", "energy_above_hull_meV_per_atom": 27, "magnetic_order": "none"}, "run_times": {"this_property": ["Our DFT code, r²SCAN single point with Bader charges (16 atoms, 7×7×7 k-mesh): 17 s on 16 vCPUs (AMD EPYC)."]}}